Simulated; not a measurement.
{"material": "GaN with Ca on 4.17% of the cation sites and Ti on 4.17% of the cation sites, stress-free", "series": ["Wurtzites with 2 Ca on cation sites and 2 Ti on cation sites, in a cell of 48 formula units, stress-free: the host changes", "GaN with 2 X on cation sites and 2 Ti on cation sites, in a cell of 48 formula units, stress-free: the element X changes", "GaN with 2 Ca on cation sites and 2 X on cation sites, in a cell of 48 formula units, stress-free: the element X changes", "GaN with n Ca on cation sites and n Ti on cation sites, in a cell of 48 formula units, stress-free: the number n changes"], "method": "Plane-wave PAW DFT in our DFT code, with static nuclei, in a neutral periodic cell of 48 formula units, Ga44Ca2Ti2N48. Structures were searched with the learned potential PET-MAD, which also proposed the steps, and relaxed on r²SCAN+rVV10's forces at the k-point (¼, ¼, ¼). Values in r²SCAN, PBEsol and LDA are each relaxed again in that functional, on its own lattice, and HSE06's are single points on the r²SCAN+rVV10 structures. Energies, gaps and charges are taken on four k-points that include Γ, after a search for lower electronic states, which also tries spin in the main method, and in the others if the gap is narrow. A gap is between the last filled and the first empty level there, a defect's included. The smooth cutoff is centred at 570 eV, or 510 eV in HSE06. The cell's size and c/a are free, and it keeps its hexagonal or cubic shape. The cations are in one fixed quasi-random arrangement. Coordinations are Hoppe's effective ones, with their weighted bond lengths. The layered structure is the wurtzite's own cell, relaxed with each column's mean buckling held at zero, so it needn't be a minimum. Rock salt and zinc blende have a quasi-random arrangement of their own. Two cells' levels are lined up by the mean electrostatic potential at their N atoms. There is no vibrational, surface or interface energy.", "known_errors": ["The checks against measurements give mean differences, for r²SCAN+rVV10 unless another method is named. Our marks were set beforehand. A value's is in brackets, and changes between compositions or stresses have to be within 50% of their size, with 80% going the right way.", "The lattice constant a, against AlScN and GaScN films: 0.8% off on 13 values (mark 1%); the changes are 31% off; 9 of 9 go the right way. This met our marks.", "The ratio c/a, against AlScN, AlBN, GaScN and ZnMgO films: 0.9% off on 20 values (mark 1.5%); the changes are 33% off; 12 of 12 go the right way. This met our marks.", "The HSE06 gap, against AlScN, AlBN, AlYN and ZnMgO films: 12% off on 13 values (mark 10%); the changes are 39% off; 7 of 8 go the right way. This missed our marks.", "The dopant's share past which rock salt is lower than wurtzite, against where it first appears in films: 33% off on 4 values (mark 25%). This missed our marks. It's 49% against 35 to 40% in AlScN, 37% against 58% in ZnMgO, and 19% against 30% in AlCrN.", "Other dopants weren't checked, nor the effects of vacancies or strain.", "VASP's r²SCAN+rVV10 differs by 1% on 7 energies (of 339 meV per formula unit on average).", "In undoped crystals, on 33 energies (of 350 meV per formula unit on average), the differences from the RPA are 3% for r²SCAN+rVV10, 5% for r²SCAN, 9% for PBEsol, 6% for LDA and 4% for HSE06.", "A doped cell's stress-free phases are searched twice, the second time harder. So a lower form may remain.", "Another quasi-random arrangement of the dopants changed 36 energies between phases by 5% on average, and 27 meV per formula unit at most."], "energy_over_the_wurtzite_phase_meV_per_formula_unit": {"layered hexagonal (held flat)": {"r²SCAN+rVV10": 421.4, "r²SCAN": 428.8, "PBEsol": 398.3, "LDA": 411.7, "HSE06": 426.3, "methods_agree_on_the_sign": "yes"}, "rock salt": {"r²SCAN+rVV10": 754.2, "r²SCAN": 809.7, "PBEsol": 721.3, "LDA": 732.9, "HSE06": 822.6, "methods_agree_on_the_sign": "yes"}, "zinc blende": {"r²SCAN+rVV10": 31.5, "r²SCAN": 31.8, "PBEsol": 28.1, "LDA": 27.7, "HSE06": 36.5, "methods_agree_on_the_sign": "yes"}}, "lowest_of_these": {"r²SCAN+rVV10": "wurtzite", "r²SCAN": "wurtzite", "PBEsol": "wurtzite", "LDA": "wurtzite", "HSE06": "wurtzite"}, "changes": {"from": "GaN, stress-free", "the layered hexagonal (held flat) phase's energy over the wurtzite phase's, in meV per formula unit": {"r²SCAN+rVV10": -68.8, "r²SCAN": -66.6, "PBEsol": -69.8, "LDA": -75.3, "HSE06": -63.4, "methods_agree_on_the_sign": "yes"}, "the rock salt phase's energy over the wurtzite phase's, in meV per formula unit": {"r²SCAN+rVV10": -137.1, "r²SCAN": -137.4, "PBEsol": -139.2, "LDA": -147.7, "HSE06": -132.5, "methods_agree_on_the_sign": "yes"}, "the zinc blende phase's energy over the wurtzite phase's, in meV per formula unit": {"r²SCAN+rVV10": 17.8, "r²SCAN": 17.8, "PBEsol": 16.5, "LDA": 16.9, "HSE06": 17.6, "methods_agree_on_the_sign": "yes"}, "the wurtzite phase's gap, in eV": {"r²SCAN+rVV10": -0.03, "r²SCAN": -0.02, "PBEsol": -0.02, "LDA": -0.03, "HSE06": 0.0, "methods_agree_on_the_sign": "too close to tell"}, "the wurtzite phase's last filled and first empty levels, in eV": {"HSE06": [-0.06, -0.06]}}, "phases": {"wurtzite": {"search": "PET-MAD relaxed 51 starts, of which 51 kept this phase, and r²SCAN+rVV10 refined 2.", "r²SCAN+rVV10": {"a_A": 3.206, "c_A": 5.195, "c_over_a": 1.62, "mean_u": 0.3778, "least_and_most_buckling_of_a_column_A": [0.47, 0.69], "volume_per_cation_site_A3": 23.13, "by_element": {"Ga": {"coordination": 4.0, "bond_A": 1.948, "bader_charge_e": 1.66}, "Ca": {"coordination": 4.0, "bond_A": 2.237, "bader_charge_e": 1.45}, "Ti": {"coordination": 4.0, "bond_A": 1.926, "bader_charge_e": 2.05}, "N": {"coordination": 3.9, "bond_A": 1.95, "bader_charge_e": -1.67}}}, "r²SCAN": {"a_A": 3.213, "c_A": 5.206}, "PBEsol": {"a_A": 3.211, "c_A": 5.204}, "LDA": {"a_A": 3.181, "c_A": 5.158}, "gap_eV": {"r²SCAN+rVV10": 2.34, "r²SCAN": 2.34, "PBEsol": 1.87, "LDA": 2.1, "HSE06": 3.26}}, "layered hexagonal (held flat)": {"r²SCAN+rVV10": {"a_A": 3.339, "c_A": 4.667, "c_over_a": 1.398, "mean_u": 0.5, "least_and_most_buckling_of_a_column_A": [0.0, 0.0], "volume_per_cation_site_A3": 22.52, "by_element": {"Ga": {"coordination": 3.6, "bond_A": 1.951, "bader_charge_e": 1.7}, "Ca": {"coordination": 4.6, "bond_A": 2.24, "bader_charge_e": 1.42}, "Ti": {"coordination": 4.2, "bond_A": 1.979, "bader_charge_e": 2.07}, "N": {"coordination": 3.6, "bond_A": 1.957, "bader_charge_e": -1.7}}}, "r²SCAN": {"a_A": 3.339, "c_A": 4.707}, "PBEsol": {"a_A": 3.344, "c_A": 4.677}, "LDA": {"a_A": 3.315, "c_A": 4.627}, "gap_eV": {"r²SCAN+rVV10": 1.91, "r²SCAN": 1.88, "PBEsol": 1.44, "LDA": 1.7, "HSE06": 2.72}, "last_filled_and_first_empty_levels'_shifts_from_the_wurtzite_phase_eV": {"HSE06": [0.54, -0.01]}}, "rock salt": {"search": "PET-MAD relaxed 51 starts, of which 51 kept this phase, and r²SCAN+rVV10 refined 2.", "r²SCAN+rVV10": {"a_A": 4.243, "volume_per_cation_site_A3": 19.09, "by_element": {"Ga": {"coordination": 5.9, "bond_A": 2.109, "bader_charge_e": 1.74}, "Ti": {"coordination": 5.9, "bond_A": 2.095, "bader_charge_e": 2.12}, "Ca": {"coordination": 6.0, "bond_A": 2.291, "bader_charge_e": 1.42}, "N": {"coordination": 5.9, "bond_A": 2.113, "bader_charge_e": -1.75}}}, "r²SCAN": {"a_A": 4.252}, "PBEsol": {"a_A": 4.251}, "LDA": {"a_A": 4.213}, "gap_eV": {"r²SCAN+rVV10": 1.23, "r²SCAN": 1.2, "PBEsol": 0.64, "LDA": 0.69, "HSE06": 1.98}, "last_filled_and_first_empty_levels'_shifts_from_the_wurtzite_phase_eV": {"HSE06": [0.22, -1.07]}}, "zinc blende": {"search": "PET-MAD relaxed 51 starts, of which 51 kept this phase, and r²SCAN+rVV10 refined 2.", "r²SCAN+rVV10": {"a_A": 4.524, "volume_per_cation_site_A3": 23.14, "by_element": {"Ga": {"coordination": 4.0, "bond_A": 1.948, "bader_charge_e": 1.65}, "Ti": {"coordination": 4.0, "bond_A": 1.925, "bader_charge_e": 2.03}, "Ca": {"coordination": 4.0, "bond_A": 2.221, "bader_charge_e": 1.42}, "N": {"coordination": 3.9, "bond_A": 1.95, "bader_charge_e": -1.65}}}, "r²SCAN": {"a_A": 4.534}, "PBEsol": {"a_A": 4.531}, "LDA": {"a_A": 4.489}, "gap_eV": {"r²SCAN+rVV10": 1.75, "r²SCAN": 1.74, "PBEsol": 1.32, "LDA": 1.54, "HSE06": 2.65}, "last_filled_and_first_empty_levels'_shifts_from_the_wurtzite_phase_eV": {"HSE06": [0.44, -0.17]}}}, "r²SCAN+rVV10_structure_of_the_wurtzite_phase": {"cell_A": [[9.619, 0.0, 0.0], [0.0, 11.107, 0.0], [0.0, 0.0, 10.39]], "fractional_positions": {"Ga": "0.9994 0.0012 0.0008; 0.1664 0.2505 0.9984; 0.0004 0.1669 0.2503; 0.1634 0.4152 0.2484; 0.9993 0.9993 0.5001; 0.1657 0.2530 0.5001; 0.0002 0.1673 0.7494; 0.1625 0.4168 0.7491; 0.0001 0.4996 0.9988; 0.1656 0.7488 0.9995; 0.0018 0.6650 0.2517; 0.1629 0.9153 0.2488; 0.9943 0.4998 0.5032; 0.1594 0.7509 0.5014; 0.9989 0.6656 0.7496; 0.1637 0.9166 0.7562; 0.3332 0.9995 0.0002; 0.5019 0.2500 0.0038; 0.3321 0.1706 0.2473; 0.5000 0.4144 0.2508; 0.5007 0.2479 0.4982; 0.3337 0.1609 0.7540; 0.3339 0.4998 0.0052; 0.4999 0.7486 0.9967; 0.3305 0.6683 0.2492; 0.5036 0.9176 0.2488; 0.5041 0.7508 0.5010; 0.3290 0.6715 0.7478; 0.5003 0.9160 0.7544; 0.6682 0.0001 0.9998; 0.8332 0.2488 0.9990; 0.6684 0.1655 0.2507; 0.8370 0.4135 0.2506; 0.6696 0.9980 0.5009; 0.8333 0.2477 0.5010; 0.6663 0.1612 0.7484; 0.8345 0.4165 0.7505; 0.6678 0.4994 0.0015; 0.8349 0.7512 0.9979; 0.8346 0.9203 0.2522; 0.6747 0.5001 0.5006; 0.8359 0.7532 0.5005; 0.6717 0.6686 0.7493; 0.8360 0.9175 0.7503", "Ca": "0.3345 0.0037 0.4981; 0.4969 0.4158 0.7454", "Ti": "0.3273 0.5037 0.4914; 0.6679 0.6678 0.2487", "N": "0.9987 0.0016 0.1877; 0.1638 0.2513 0.1855; 0.0008 0.1669 0.4390; 0.1597 0.4210 0.4370; 0.0007 0.0017 0.6894; 0.1681 0.2504 0.6895; 0.0001 0.1670 0.9377; 0.1683 0.4180 0.9379; 0.9993 0.5002 0.1873; 0.1655 0.7479 0.1871; 0.9962 0.6630 0.4392; 0.1458 0.9058 0.4305; 0.9992 0.4991 0.6903; 0.1623 0.7524 0.6898; 0.9992 0.6658 0.9386; 0.1640 0.9152 0.9451; 0.3333 0.9995 0.1922; 0.5034 0.2491 0.1915; 0.3309 0.1936 0.4271; 0.5030 0.4218 0.4442; 0.3308 0.9942 0.7138; 0.4993 0.2251 0.6798; 0.3342 0.1680 0.9438; 0.5007 0.4177 0.9619; 0.3317 0.5004 0.1960; 0.5004 0.7468 0.1873; 0.3323 0.6709 0.4380; 0.5226 0.9053 0.4300; 0.3080 0.5135 0.6687; 0.5010 0.7482 0.6892; 0.3329 0.6654 0.9375; 0.5022 0.9149 0.9439; 0.6692 0.0003 0.1869; 0.8338 0.2495 0.1877; 0.6685 0.1650 0.4377; 0.8347 0.4128 0.4370; 0.6689 0.9946 0.6898; 0.8325 0.2494 0.6893; 0.6669 0.1660 0.9381; 0.8334 0.4160 0.9401; 0.6698 0.5022 0.1945; 0.8337 0.7504 0.1896; 0.6704 0.6655 0.4332; 0.8345 0.9176 0.4389; 0.6883 0.5110 0.6817; 0.8364 0.7531 0.6883; 0.6684 0.6664 0.9400; 0.8344 0.9166 0.9390"}}, "run_times": ["one phase's search with PET-MAD, and its r²SCAN+rVV10 relaxations in our DFT code, 6 runs (96 atoms): 102 to 473 s each on 8 vCPUs (AMD EPYC, Intel Xeon).", "one route's r²SCAN+rVV10 relaxations and elastic bands in our DFT code, with starts and steps from PET-MAD (96 atoms): 738 s on 8 vCPUs (AMD EPYC).", "r²SCAN+rVV10 single points in our DFT code, with a search for lower electronic states and Bader charges (96 atoms): 1,378 s on 8 vCPUs (Intel Xeon).", "the phases, bands and saddle relaxed again in r²SCAN, in our DFT code, with steps from PET-MAD (96 atoms): 581 s on 8 vCPUs (Intel Xeon).", "r²SCAN single points in our DFT code, with a search for lower electronic states (96 atoms): 530 s on 8 vCPUs (Intel Xeon).", "the phases, bands and saddle relaxed again in PBEsol, in our DFT code, with steps from PET-MAD (96 atoms): 829 s on 8 vCPUs (Intel Xeon).", "PBEsol single points in our DFT code, with a search for lower electronic states (96 atoms): 576 s on 8 vCPUs (Intel Xeon).", "the phases, bands and saddle relaxed again in LDA, in our DFT code, with steps from PET-MAD (96 atoms): 444 s on 8 vCPUs (Intel Xeon).", "LDA single points in our DFT code, with a search for lower electronic states (96 atoms): 185 s on 8 vCPUs (Intel Xeon).", "HSE06 single points in our DFT code, with a search for lower electronic states (96 atoms): 1,519 s on 16 vCPUs (AMD EPYC)."]}